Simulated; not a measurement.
{"formula": "FrCoAlF6", "space_group": "Imma", "property": "electric field gradients and quadrupole couplings", "method": {"name": "r²SCAN+U (U = 2.3 eV on Co)", "program": "dft", "known_error": "In our tests on 74 crystals, none a known magnet or with a U, 83 quadrupole couplings lay typically 10% from the measured ones, but small ones can be far off, and in four salts with nearly degenerate d orbitals Fe's Mössbauer splittings were mostly 1.6 to 3 times too large."}, "notes": ["The gradients are for atoms at rest. Vzz is the tensor's principal value of largest size. A coupling is the size of eQVzz/h, for the isotope's tabulated quadrupole moment Q (Stone, IAEA, INDC(NDS)-0833, 2021). A site's number counts its element's sites in the structure's order.", "We haven't compared a gradient at Fr with measurement, so the known error doesn't cover it.", "The gradients are those of the magnetic state, whose order, uneven filling of the orbitals or slight distortion can give a site a gradient or an asymmetry that the structure's symmetry forbids. Where it makes a site's atoms differ, the largest is given. An NQR line leaves out the hyperfine field of that order, which would split it.", "The values leave out spin–orbit coupling.", "The remaining notes are on the crystal's structure and ground state.", "Nearly all the compounds of Fr from which the hull is built are copies of like elements' compounds, so a missing competing phase is likelier than usual.", "In our tests on five chlorides and bromides, the gap in r²SCAN with a U was up to 1.5 eV too narrow. We have tested no fluoride, whose gap may be several eV too narrow.", "r²SCAN+U can choose the wrong magnetic order, or give one to a crystal that really has none."], "caution": "The crystal's structure or ground state is in some doubt; see the notes after the results.", "structure": {"cell": {"a": 7.102, "b": 7.363, "c": 10.155}, "sites": [["Fr", "4e", 0, 0.25, 0.6182], ["Co", "4a", 0, 0, 0], ["Al", "4c", 0.25, 0.25, 0.25], ["F", "4e", 0, 0.25, 0.294], ["F", "4e", 0, 0.25, 0.9213], ["F", "16j", 0.2108, 0.0769, 0.1284]], "relaxed_in": "r²SCAN+U (U = 2.3 eV on Co)", "starting_structure": "a guess, made by putting other elements into another crystal's structure, with its cell estimated from like compounds, by learned potentials and a fit to DFT's volumes"}, "values": {"sites": {"Fr": {"Vzz_1e21_V_per_m2": -1.5, "asymmetry": 0.77}, "Co": {"Vzz_1e21_V_per_m2": 9.28, "asymmetry": 0.38, "isotope": "59Co", "quadrupole_coupling_size_MHz": 94.3, "highest_NQR_line_MHz": 19.9}, "Al": {"Vzz_1e21_V_per_m2": 1.42, "asymmetry": 0.08, "Vzz_axis": "towards a neighbouring F", "isotope": "27Al", "quadrupole_coupling_size_MHz": 5.04, "highest_NQR_line_MHz": 1.51}, "F1": {"Vzz_1e21_V_per_m2": 10.4, "asymmetry": 0.14}, "F2": {"Vzz_1e21_V_per_m2": 7.68, "asymmetry": 0.6}, "F3": {"Vzz_1e21_V_per_m2": 8.25, "asymmetry": 0.28}}}, "ground_state": {"method": "r²SCAN+U", "program": "dft", "energy_above_hull_meV_per_atom": 0, "magnetic_order": "antiferromagnetic"}, "notes_on_the_results": {"notes": ["Among the atoms of Al, Vzz lies along 2 different directions.", "By Löwdin's projections, Al's p orbital along the axis of Vzz holds 0.37 electrons, and the two across it 0.38 each on average. These counts move charge from anions to cations, so they compare only between sites with like neighbours, and to about 0.03 electron. In our tests an imbalance of under 0.2 electron followed the gradient poorly.", "The remaining notes are on the crystal's structure and ground state.", "The electrons with a U may settle in several states, and this is the lowest that a search found in this cell."]}, "run_times": {"this_property": ["r²SCAN+U single point with electric field gradients (18 atoms, 144 k-points, spin-polarised): 31 s on 16 vCPUs (Intel Xeon).", "r²SCAN+U single point (18 atoms, 144 k-points, spin-polarised): 53 s on 16 vCPUs (Intel Xeon).", "Together these used 22 vCPU-minutes."]}}